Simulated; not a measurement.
{"formula": "IrCu2Zn5", "space_group": "I4/mmm", "property": "electric field gradients and quadrupole couplings", "method": {"name": "r²SCAN", "program": "dft", "known_error": "These runs use's own PAW data, which differ from the ground state's."}, "notes": ["The gradients are for atoms at rest. Vzz is the tensor's principal value of largest size. A coupling is the size of eQVzz/h, for the isotope's tabulated quadrupole moment Q (Stone, IAEA, INDC(NDS)-0833, 2021). A site's number counts its element's sites in the structure's order.", "Spin–orbit coupling is left out, which can move the gradients at and beside Ir. In our tests it moved some heavy elements' by next to nothing, and Bi's in Bi₂Se₃ by over half."], "caution": "Some of these results are doubtful; see the notes after them.", "values": {"sites": {"Ir": {"Vzz_1e21_V_per_m2": -1.77, "asymmetry": 0.0, "Vzz_axis": "along c", "isotope": "191Ir", "quadrupole_coupling_size_MHz": 35.0, "highest_NQR_line_MHz": 17.5}, "Cu": {"Vzz_1e21_V_per_m2": 2.0, "asymmetry": 0.0, "isotope": "63Cu", "quadrupole_coupling_size_MHz": 10.7, "highest_NQR_line_MHz": 5.33}, "Zn1": {"Vzz_1e21_V_per_m2": 7.01, "asymmetry": 0.0, "isotope": "67Zn", "quadrupole_coupling_size_MHz": 20.7, "highest_NQR_line_MHz": 6.2}, "Zn2": {"Vzz_1e21_V_per_m2": 3.41, "asymmetry": 0.3, "isotope": "67Zn", "quadrupole_coupling_size_MHz": 10.1, "highest_NQR_line_MHz": 2.96}}}, "structure": {"cell": {"a": 3.85, "c": 14.044}, "sites": [["Ir", "2a", 0, 0, 0], ["Cu", "4e", 0, 0, 0.2466], ["Zn", "2b", 0, 0, 0.5], ["Zn", "8g", 0, 0.5, 0.1306]], "relaxed_in": "r²SCAN", "starting_structure": "a calculated one from the Alexandria database"}, "ground_state": {"method": "r²SCAN", "program": "dft", "energy_above_hull_meV_per_atom": 20, "magnetic_order": "none"}, "notes_on_the_results": {"notes": ["At Ir, a coarser mesh of k-points changes the gradient by 8%.", "By Löwdin's projections in the DFT code, Ir's d orbitals hold 8.65 electrons, and dxy + dx²−y² − (dxz + dyz)/2 − dz² is +0.06, with z along the axis of Vzz. These counts move charge from anions to cations, so they compare only between sites with like neighbours, and to about 0.03 electron. A positive imbalance makes Vzz more positive, but uneven p orbitals, which aren't counted, often outweigh it.", "The gradient at Ir is less sure than the known error says.", "At Cu, Zn1 and Zn2, a coarser mesh of k-points may change the gradient by up to a quarter, or by 0.04 × 10²¹ V/m² where it is small."]}, "run_times": {"this_property": ["r²SCAN single point with electric field gradients (8 atoms, 3,888 k-points): 44 s on 4 vCPUs (Intel Xeon).", "r²SCAN single point with electric field gradients on a coarser k-mesh as a check (8 atoms, 1,728 k-points): 30 s on 4 vCPUs (Intel Xeon).", "r²SCAN single point (8 atoms, 972 k-points): 27 s on 4 vCPUs (AMD EPYC).", "Together these used 6.7 vCPU-minutes."]}}